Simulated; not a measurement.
{"formula": "RbCrMo2O8", "space_group": "P-3m1", "property": "magnetocrystalline anisotropy and orbital moments", "method": {"name": "r²SCAN with spin–orbit coupling, in the projected form, by second variation", "program": "dft", "known_error": "On insulators with first-row d³ or high-spin d⁵ ions in our tests, it missed the measured anisotropy by up to 0.35 meV per magnetic atom. On eight of those in the DFT code, second variation missed by up to 0.13 meV, which was half of that crystal's measured value, and gave the wrong sign for one with a tiny anisotropy. r²SCAN has no unique form for spins that can tilt. On 60 random magnets with small cells, in the DFT code but with older PAW data and coarser k-meshes, the spin–orbit part in its multicollinear form, which we trust less, differed from the projected form's by a median of 21%, and had the other sign for 6. In the projected form, second variation came within 10% of self-consistent runs for 56 of the 58 of those that had both."}, "notes": ["These values belong to the calculated collinear order, which may well not be the real one, and another order would have others.", "Spin–orbit coupling is added to the collinear state by second variation. In r²SCAN the spin moments within atomic spheres are Cr ±2.33 μB. This calculation leaves out the U, so its moments and gap differ from the ground state's. Without spin–orbit coupling, and on a rough k-mesh, the gap is about 2.5 eV.", "The anisotropy is for 0 K, and includes the dipolar energy. We haven't tested the orbital moments against measurements.", "The remaining notes are on the crystal's structure and ground state.", "In our tests on oxides, the gap in r²SCAN with a U missed measured ones by 0.5 eV on average, and was about as often too wide as too narrow.", "r²SCAN+U can choose the wrong magnetic order, or give one to a crystal that really has none."], "values": {"anisotropy_constant_MJ_per_m3": 0.08, "anisotropy_energy_meV_per_magnetic_atom": 0.1, "easy_axis": "c", "hard_axis": "[120]", "direction_is_clear_of_the_known_error": false, "orbital_moments_μB": {"spins along c": {"Cr": -0.034}, "spins along a": {"Cr": -0.031}}}, "structure": {"cell": {"a": 5.664, "c": 7.447}, "sites": [["Rb", "1a", 0, 0, 0], ["Cr", "1b", 0, 0, 0.5], ["Mo", "2d", "1/3", "2/3", 0.2709], ["O", "2d", "1/3", "2/3", 0.0395], ["O", "6i", 0.161, 0.839, 0.3447]], "relaxed_in": "r²SCAN+U (U = 1 eV on Cr and 2.7 eV on Mo)", "starting_structure": "a calculated one from the Open Quantum Materials Database"}, "ground_state": {"method": "r²SCAN+U", "program": "dft", "energy_above_hull_meV_per_atom": 0, "magnetic_order": "antiferromagnetic"}, "notes_on_the_results": {"notes": ["In the calculated order, spins are opposed in 2/3 of the Cr–Cr pairs at 5.66 Å and in all at 7.45 Å. The real crystal's pattern can be another.", "The easiest direction comes out as c. Spins along a cost 0.103 meV per magnetic atom more, and along [120], the hardest, 0.112. The barrier between the first two is K = 0.080 MJ/m³. In our tests on insulators semilocal functionals have missed by as much as this K, so which direction is easiest is in some doubt. The order has less symmetry than the crystal, and this is for the domain whose spins are reversed by the shortest step along [110] and kept by that along a.", "In meV per magnetic atom, the energy along a less that along c is made of +0.107 from spin–orbit coupling in second variation and −0.004 from the dipolar fields between the atoms (without a sample's shape). Half the change in each element's spin–orbit energy is Rb −0.001, Cr +0.043, Mo +0.067, O −0.001. That splits what two elements cause together equally between them, and would add up to the first part if second order were exact.", "Orbital moments are means over a site's atoms, projected on orthogonalised (Löwdin) atomic orbitals, in second variation, and positive where parallel to the atom's spin.", "The dipolar part is summed over the spin density of the run without spin–orbit coupling. It leaves out each atom's field on itself, taking an atom to be all the points that lie nearest to it. With touching spheres as the atoms, it would be −0.005 meV per magnetic atom, in place of −0.004.", "In its projected form, r²SCAN sees the spin density only along the direction that is being tested, so a tilt of the spins away from that direction has no exchange field.", "The finest k-mesh has 288 points, with a smearing of 0.05 eV. The directions are compared by their free energies at that smearing. The PAW data and the cutoff, of 594 eV, are the defaults of the DFT code."]}, "run_times": {"this_property": ["r²SCAN single point (24 atoms, 36 k-points, spin-polarised): 28 s on 4 vCPUs (Intel Xeon).", "NumPy and SciPy, dipolar sum over the spin density: 17 s on 4 vCPUs (Intel Xeon).", "r²SCAN single point with force-theorem magnetic anisotropy, continued from the converged state, 2 runs (24 atoms, 36 k-points, spin-polarised): 2.3 min and 6.5 min (288-point k-mesh for the non-self-consistent bands) on 4 vCPUs (Intel Xeon).", "Together these used 38 vCPU-minutes."]}}